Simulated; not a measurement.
{"formula": "Hf2ZrTaN4", "space_group": "P2/m", "property": "electric field gradients and quadrupole couplings", "method": {"name": "r²SCAN", "program": "dft", "known_error": "In our tests on 74 crystals, 83 quadrupole couplings of various elements lay typically 10% from the measured ones, and within 25% four times in five, though small ones can be far off."}, "notes": ["The gradients are for atoms at rest. Vzz is the tensor's principal value of largest size. A coupling is the size of eQVzz/h, for the isotope's tabulated quadrupole moment Q (Stone, IAEA, INDC(NDS)-0833, 2021). A site's number counts its element's sites in the structure's order.", "Spin–orbit coupling is left out, which can move the gradients at and beside Hf and Ta. In our tests it moved some heavy elements' by next to nothing, and Bi's in Bi₂Se₃ by over half."], "caution": "Some of these results are doubtful; see the notes after them.", "structure": {"cell": {"a": 5.507, "b": 3.182, "c": 5.536, "beta": 109.42}, "sites": [["Hf", "1a", 0, 0, 0], ["Hf", "1e", 0.5, 0.5, 0], ["Zr", "1f", 0, 0.5, 0.5], ["Ta", "1g", 0.5, 0, 0.5], ["N", "2m", 0.2563, 0, 0.7581], ["N", "2n", 0.2528, 0.5, 0.2459]], "relaxed_in": "r²SCAN", "starting_structure": "a calculated one from the Alexandria database"}, "values": {"sites": {"Hf1": {"Vzz_1e21_V_per_m2": -1.89, "asymmetry": 0.83, "isotope": "177Hf", "quadrupole_coupling_size_MHz": 154, "highest_NQR_line_MHz": 30.6}, "Hf2": {"Vzz_1e21_V_per_m2": 2.28, "asymmetry": 0.59, "isotope": "177Hf", "quadrupole_coupling_size_MHz": 186, "highest_NQR_line_MHz": 38.4}, "Zr": {"Vzz_1e21_V_per_m2": -0.91, "asymmetry": 0.19, "isotope": "91Zr", "quadrupole_coupling_size_MHz": 3.88, "highest_NQR_line_MHz": 1.15}, "Ta": {"Vzz_1e21_V_per_m2": 1.99, "asymmetry": 0.95, "isotope": "181Ta", "quadrupole_coupling_size_MHz": 153, "highest_NQR_line_MHz": 29.5}, "N1": {"Vzz_1e21_V_per_m2": 1.07, "asymmetry": 0.07, "Vzz_axis": "along its bonds to Hf and Ta", "isotope": "14N", "quadrupole_coupling_size_MHz": 0.528, "highest_NQR_line_MHz": 0.404}, "N2": {"Vzz_1e21_V_per_m2": -1.05, "asymmetry": 0.05, "Vzz_axis": "along its bonds to Hf and Zr", "isotope": "14N", "quadrupole_coupling_size_MHz": 0.52, "highest_NQR_line_MHz": 0.396}}}, "ground_state": {"method": "r²SCAN", "program": "dft", "energy_above_hull_meV_per_atom": 128, "magnetic_order": "none"}, "notes_on_the_results": {"notes": ["By Löwdin's projections, N1's p orbital along the axis of Vzz holds 1.40 electrons, and the two across it 1.43 each on average; N2's p orbital along the axis of Vzz holds 1.43 electrons, and the two across it 1.41 each on average. These counts move charge from anions to cations, so they compare only between sites with like neighbours, and to about 0.03 electron. In our tests an imbalance of under 0.2 electron followed the gradient poorly.", "At Hf1, Hf2, Zr and Ta, a coarser mesh of k-points may change the gradient by up to a quarter, or by 0.04 × 10²¹ V/m² where it is small.", "Where the asymmetry is near 1, Vzz's sign and axis say little."]}, "run_times": {"this_property": ["r²SCAN single point with electric field gradients, 2 runs (8 atoms): 13 s (1,920 k-points) and 64 s (4,290 k-points) on 16 vCPUs.", "r²SCAN single point (8 atoms, 1,008 k-points): 11 s on 16 vCPUs (AMD EPYC).", "Together these used 23 vCPU-minutes."]}}